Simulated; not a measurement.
{"formula": "La4TiO4Se4", "space_group": "C2/m", "property": "Seebeck coefficient against doping and temperature", "of": {"carriers": "electrons"}, "method": {"name": "Boltzmann equation at a constant relaxation time, on HSE06's bands with spin–orbit coupling, as our own script fitted them to its levels and r²SCAN's", "program": "The DFT code and BoltzTraP2 26.3.1", "known_error": "In our tests on 16 doped crystals with gaps under 1 eV in r²SCAN, it missed 66 measured coefficients by 20 μV/K in the median, and nine in ten by under 70. Our checks add no k-points between the lines that a note describes, so a value can occasionally be off by several times what they show, above all where many bands cross near an edge, as in a supercell."}, "notes": ["Each mass is that of one parabolic band with as many electrons and the same conductivity or Seebeck coefficient.", "While one sign of carrier conducts, the coefficient depends on how the relaxation time changes with energy, and not on its length. The second set of values has scattering in proportion to the density of states, which in doped crystals missed measurements by more, nearly always falling short, and sometimes had the wrong sign.", "The highest power factor is sought among the dopings of 10¹⁷ to 10²¹ per cm³ that give the coefficient the carriers' own sign, and leave the Fermi level within 0.5 eV of the gap.", "Doping only moves the Fermi level in the static crystal's bands, which is crude at 10²¹ per cm³. Phonon drag and polarons are left out, and whether the crystal can be so doped or so heated isn't calculated."], "caution": "Some of these results are doubtful; see the notes after them.", "values": {"net_doping_per_cm3": [1e+18, 1e+19, 1e+20, 1e+21], "seebeck_coefficient_microvolt_per_K": {"300 K": [-610, -411, -211, -12], "600 K": [-645, -446, -245, -28], "900 K": [-658, -462, -262, -42]}, "seebeck_coefficient_with_scattering_by_density_of_states_microvolt_per_K": {"300 K": [-631, -433, -237, -21], "600 K": [-673, -474, -273, -41], "900 K": [null, -486, -285, -53]}, "seebeck_coefficient_by_axis_microvolt_per_K": {"best conducting": {"300 K": [-612, -413, -212, -12], "600 K": [-646, -447, -246, -28], "900 K": [-661, -463, -262, -42]}, "second": {"300 K": [-549, -350, null, null], "600 K": [null, null, null, null], "900 K": [null, null, null, null]}, "third": {"300 K": [null, null, null, null], "600 K": [null, null, null, null], "900 K": [null, null, null, null]}}, "conductivity_over_relaxation_time_1e18_per_ohm_m_s": {"300 K": [0.036, 0.36, 3.6, 27], "600 K": [0.034, 0.34, 3.4, 26], "900 K": [0.032, 0.32, 3.1, 24]}, "conductivity_over_relaxation_time_by_axis_1e18_per_ohm_m_s": {"best conducting": {"300 K": [0.11, 1.1, 11, 82], "600 K": [0.1, 1.0, 9.9, 78], "900 K": [0.094, 0.93, 9.2, 72]}, "second": {"300 K": [0.0028, 0.028, 0.24, null], "600 K": [null, null, null, null], "900 K": [null, null, null, null]}, "third": {"300 K": [null, null, null, null], "600 K": [null, null, null, null], "900 K": [null, null, null, null]}}, "undoped_seebeck_coefficient_microvolt_per_K": {"600 K": null, "900 K": null}, "undoped_seebeck_coefficient_with_scattering_by_density_of_states_microvolt_per_K": {"600 K": null, "900 K": null}, "undoped_seebeck_coefficient_by_axis_microvolt_per_K": {"best conducting": {"600 K": null, "900 K": null}, "second": {"600 K": null, "900 K": null}, "third": {"600 K": null, "900 K": null}}, "undoped_conductivity_over_relaxation_time_1e18_per_ohm_m_s": {"600 K": null, "900 K": null}, "undoped_conductivity_over_relaxation_time_by_axis_1e18_per_ohm_m_s": {"best conducting": {"600 K": null, "900 K": null}, "second": {"600 K": null, "900 K": null}, "third": {"600 K": null, "900 K": null}}, "undoped_carriers_of_each_sign_per_cm3": {"600 K": 340000000000000.0, "900 K": 5.8e+16}, "fermi_level_above_the_conduction_band_bottom_eV": {"300 K": [-0.13, -0.07, 0.0, 0.2], "600 K": [-0.29, -0.17, -0.05, 0.21], "900 K": [-0.47, -0.29, -0.1, 0.21]}, "conductivity_mass_in_electron_masses": {"300 K": [0.77, 0.77, 0.78, 1.0], "600 K": [0.83, 0.83, 0.84, 1.1], "900 K": [0.89, 0.89, 0.91, 1.2]}, "seebeck_mass_in_electron_masses": {"300 K": [2.5, 2.4, 2.3, 0.39], "600 K": [1.6, 1.6, 1.5, 0.47], "900 K": [1.2, 1.2, 1.2, 0.47]}, "highest_power_factor_over_relaxation_time_1e10_W_per_m_K2_s": {"300 K": 16, "600 K": 22, "900 K": 24}, "doping_at_that_power_factor_per_cm3": {"300 K": 1e+20, "600 K": 2e+20, "900 K": 2e+20}, "seebeck_coefficient_at_that_power_factor_microvolt_per_K": {"300 K": -180, "600 K": -189, "900 K": -192}, "gap_of_these_bands_eV": 1.42}, "structure": {"cell": {"a": 16.536, "b": 3.924, "c": 10.017, "beta": 117.81}, "sites": [["La", "4i", 0.2245, 0, 0.3222], ["La", "4i", 0.4762, 0, 0.6724], ["Ti", "2a", 0, 0, 0], ["O", "4i", 0.0497, 0, 0.2126], ["O", "4i", 0.3176, 0, 0.5914], ["Se", "4i", 0.1154, 0, 0.6292], ["Se", "4i", 0.3854, 0, 0.9823]], "relaxed_in": "r²SCAN", "starting_structure": "a calculated one, made by putting other elements into a structure from the Materials Project or the Crystallography Open Database and relaxing it with the learned potential PET-OMat"}, "ground_state": {"method": "r²SCAN", "program": "dft", "energy_above_hull_meV_per_atom": 17, "magnetic_order": "none"}, "notes_on_the_results": {"notes": ["The bands are r²SCAN's, corrected by a fit to HSE06's own levels at 41 k-points. Near the edges the fit misses a point that is left out of it by about 5 meV, on average.", "The bands have a gap of 1.42 eV, against a gap of 0.78 eV in r²SCAN with spin–orbit coupling. HSE06 places f bands only roughly, so these results would be unreliable if the narrow f bands of La lay near a band edge, which this calculation doesn't tell.", "Within 0.3 eV of their bottom, the conduction bands have minima at Γ (one valley).", "The sums count the calculated bands' states within 1.2 eV of the band edges, with BoltzTraP2's limit on the Fermi function's argument (fd._FD_XMAX) set to 60. For the second set, our script finds the mean squared velocity at each energy in bins of 0.005 meV, on up to eight randomly shifted k-meshes.", "BoltzTraP2 interpolated the bands from 2,992 k-points that symmetry leaves distinct, and misses further points near the edges by about 1 meV. The crystal's lattice planes lie up to 8.9 Å apart, so each k-point near a band edge was put on a line of 16 across the zone, at right angles to those planes. As a check, the sums were repeated with lines of half as many, and with a Fourier series that is smoother from one line to the next, each time with other random shifts. That changes the given tables of Seebeck coefficients and conductivities by 5% or less, with a coefficient's size taken as at least 86 μV/K and at most 500. Any that it changes by over 5%, or doesn't give, is null, as is an axis's coefficient wherever its conductivity is. So is any mass or power factor that rests on one, or itself changes by over 10%, or whose best doping isn't settled. The values along an axis are null wherever it conducts under 2% as well as the best, since the fit's errors of a few meV can exceed the bands' own dispersion along it.", "The undoped values hang on the gap, and the coefficient above all on the assumption that electrons and holes have the same relaxation time. At 600 and 900 K they hold only for a perfect crystal, since a real one's defects can outnumber so few carriers. At 300 K so few carriers cross the gap that they aren't given.", "The values without an axis are for grains of all orientations side by side. In so low a symmetry the axes are the conductivity's principal ones, which are found anew at each doping and temperature. It can conduct under 5% as well along the second and along the third as it does at best, so the coefficient there is of little use, and a few carriers of the other sign can set it.", "The remaining notes are on the crystal's structure and ground state.", "At its size, the gap in r²SCAN is typically 20 to 40% too narrow, by our tests, and can be under half the real one."]}, "run_times": {"this_property": ["r²SCAN+SOC single point with band energies, 9 runs (13 atoms, 81 k-points): from 23 s (bands at 11 k-points) to 2.0 min (bands at 85 k-points) on 16 vCPUs, summing to 8.6 min.", "Gaussian-process model of a hybrid's correction to the bands, 3 runs: 3 s each on 4 vCPUs (Intel Xeon), summing to 9 s.", "HSE06+SOC single point with band energies, 3 runs (13 atoms, 24 k-points, light settings): from 86 s (bands at 9 k-points) to 1.7 min (bands at 12 k-points) on 32 vCPUs (AMD EPYC), summing to 4.8 min.", "r²SCAN+SOC single point with band energies, 24 runs (13 atoms, 81 k-points): from 1.8 min to 6.4 min (both of those: bands at 107 k-points) on 16 vCPUs (Intel Xeon), summing to 69 min.", "BoltzTraP2, band interpolation and Boltzmann transport, 3 runs (13 atoms, 8 bands): from 18 s (1,504 irreducible k-points) to 75 s (2,992 irreducible k-points) on 4 vCPUs (Intel Xeon), summing to 2.3 min.", "BoltzTraP2, band interpolation and search for valleys (13 atoms, 8 bands, 432 irreducible k-points): 6 s on 4 vCPUs (Intel Xeon).", "Together these used 23 vCPU-hours."]}}